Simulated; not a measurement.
{"material": "amorphous SiO₂/largely crystalline HfO₂ with an oxide layer of 75% Ca and 25% Ti", "family": "dipole layers between amorphous silica and largely crystalline hafnia", "design": {"dopant": "Ti", "codopant": "Ca", "share": 75}, "added_cations_1e14_per_cm2": {"Ca": 5.44, "Ti": 1.81}, "method": "Learned potentials made this structure. NEP89 quenched the two films, and PET-MAD relaxed them, and then, with every mass set to 25 u, melted the middle of the stack at 5000 K, held it at 3200 K for 4.5 ps, cooled it to 1400 K in 9 ps and then to 100 K, and relaxed it. r²SCAN at 500 eV (PAW, Γ point, dipole correction) then relaxed it for up to 12 steps, towards 0.12 eV/Å. Atoms tagged 0 stayed where the potentials put them, and those tagged 2 moved as one body. The undoped stacks' and crystalline oxides' values were calculated beforehand in the DFT code, with the same PAW files. A threshold shift is the vacuum step of a blank, which is the same stack with a layer of HfO₂, less this stack's.", "check_against_measurements": "This method missed its check: for six elements, differences between mean shifts were 0.32 V off, where 0.25 was allowed and predicting no change gives 0.44. That supports a large change's direction, and not its size. The other quantities are unchecked. No measured shift was compared for Ca. Measured with Ti alone, in other stacks: about +0.25 V for 1 nm of its oxide (Maeng et al., Applied Physics Letters 96, 082905, 2010).", "limits": "There is no silicon channel, gate metal or fixed charge, and the layer was put at the interface by hand. The potentials have no explicit long-range electrostatics. PET-MAD's energies favour large dipoles more than r²SCAN's do, so it probably exaggerates differences between layers. The slab's free faces can set its gap. The melt's height is fixed by an assumed volume for each oxide, which the added thickness mostly repeats.", "note": "This is one small glass. Its step scatters from glass to glass by 0.6 to 1.2 V, depending on the layer, so only the mean of many is a prediction. A state's shares are as the DFT code divides it among the atoms, and another division would give other shares.", "zero_of_the_shifts": "The blank only adds HfO₂ to HfO₂, which should shift nothing, yet its vacuum step lies 0.26 ± 0.05 V from that of the stack with no layer, for an unknown cause. So the zero of these shifts is unsure by about that much, and those from the blank were mostly more negative than the measured ones.", "threshold_shift_of_all_cells_V": {"mean": -0.563, "standard_error": 0.072, "cells": 128, "mean_from_the_stack_with_no_layer": -0.298}, "r2SCAN": {"vacuum_step_hafnia_less_silica_eV": -0.958, "slab_gap_eV": 3.321, "highest_filled_state_shares": {"Si": 0.02, "O": 0.95, "Hf": 0.0, "Ca": 0.03, "Ti": 0.0}, "lowest_empty_state_shares": {"Si": 0.02, "O": 0.2, "Hf": 0.0, "Ca": 0.01, "Ti": 0.77}, "threshold_shift_V": -0.735, "largest_force_left_eV_per_angstrom": 0.056, "dopants": {"Ca": {"effective_coordination_number": 4.38, "oxygen_bond_angstrom": 2.333, "share_of_its_oxygens_on_Si": 0.65, "share_of_its_oxygens_on_Hf": 0.39}, "Ti": {"effective_coordination_number": 3.72, "oxygen_bond_angstrom": 1.833, "share_of_its_oxygens_on_Si": 0.62, "share_of_its_oxygens_on_Hf": 0.25}}, "Si_O_Si_bridges": 40, "oxygens_on_one_Si": 16, "O_O_bonds": 0}, "structure_from_the_learned_potentials": {"cell_angstrom": [10.5, 10.5, 29.0], "elements": "Si O O O O O Si O O O O O Si Si O Si O O O Si O O O Si O Si Si Si O O Si Si O Si Si Si O O O Si Si O Si O O Si O O O O O Si O Si O O O O Si O Si O Si O O O O O O O O O O O O O O O Hf Hf O O O O O Hf Hf Hf Hf O O O O O O O Hf O Hf Hf O Hf O Hf Hf O O O O O Hf O O O O O O Hf O O O Hf O O Hf Hf O Hf O O Hf O Hf Hf O Hf O O O O O O Hf Hf O O Ca O Ca Ca Ti O Ca Ti O O O Ca O O Ca O", "tags": "110111110011111110000100100001110110001000001000001010101010001011100111111222121221212111212211212222212221112112122112121111122212212211122211111111111111111111", "positions_angstrom": [[10.342, 1.44, 11.873], [0.184, 4.787, 15.322], [5.498, 1.942, 7.91], [4.733, 5.218, 12.839], [8.711, 1.325, 12.181], [3.494, 7.885, 9.962], [3.335, 6.267, 9.694], [2.585, 1.415, 16.128], [8.62, 5.064, 6.81], [3.021, 6.167, 8.116], [3.662, 1.418, 12.512], [7.916, 3.62, 11.225], [4.851, 8.531, 10.575], [7.419, 2.276, 12.011], [5.178, 7.682, 11.908], [6.966, 3.309, 14.815], [7.062, 5.956, 11.689], [2.45, 4.68, 5.907], [6.457, 4.384, 8.139], [3.416, 8.642, 6.371], [3.221, 0.674, 7.55], [8.242, 5.692, 9.374], [1.993, 8.897, 7.167], [6.089, 3.212, 7.087], [5.582, 4.161, 15.047], [8.752, 9.887, 7.432], [2.376, 6.126, 6.601], [6.188, 8.374, 7.922], [5.011, 3.895, 6.084], [3.827, 1.799, 10.035], [5.47, 6.084, 11.723], [4.636, 1.113, 11.313], [9.232, 0.253, 6.132], [8.28, 5.197, 10.927], [9.166, 5.22, 15.092], [0.744, 7.982, 7.693], [3.233, 3.182, 7.902], [9.786, 8.64, 7.604], [0.802, 7.598, 9.315], [7.53, 5.58, 7.926], [8.826, 3.444, 6.711], [0.48, 1.343, 7.75], [0.002, 1.269, 6.19], [3.533, 9.895, 5.34], [4.755, 5.662, 10.272], [3.462, 3.5, 6.303], [7.404, 2.807, 6.24], [4.726, 8.61, 7.304], [8.807, 0.345, 8.751], [3.287, 2.171, 5.396], [1.289, 7.058, 17.858], [3.953, 1.818, 8.451], [9.285, 6.795, 14.623], [2.821, 0.724, 5.943], [2.99, 3.788, 14.028], [9.991, 2.781, 5.783], [6.19, 1.548, 11.185], [9.069, 2.975, 8.253], [4.202, 4.782, 14.36], [6.768, 6.92, 7.504], [9.789, 1.638, 8.81], [0.836, 6.633, 6.763], [3.417, 0.02, 16.181], [7.237, 9.408, 7.258], [4.458, 10.001, 11.076], [10.41, 1.889, 10.267], [0.584, 2.608, 12.722], [3.229, 7.18, 5.69], [1.272, 0.677, 5.429], [9.747, 5.721, 11.414], [6.709, 2.358, 13.486], [6.076, 8.549, 9.526], [1.047, 5.383, 19.775], [9.014, 5.402, 19.991], [8.985, 1.975, 19.996], [10.112, 5.416, 23.61], [2.055, 5.422, 23.65], [7.623, 3.674, 21.842], [2.44, 1.967, 18.272], [0.907, 0.166, 23.23], [9.057, 0.307, 18.1], [10.149, 3.666, 21.653], [2.056, 8.915, 23.65], [6.262, 5.559, 19.7], [4.857, 5.428, 23.591], [10.409, 0.198, 19.566], [3.487, 8.92, 22.115], [10.374, 3.639, 19.526], [2.49, 5.365, 18.373], [3.888, 0.054, 17.813], [4.858, 1.927, 23.593], [3.793, 7.133, 18.009], [10.149, 7.168, 21.654], [4.898, 7.172, 21.633], [1.031, 1.969, 19.779], [6.274, 1.901, 19.697], [8.74, 5.424, 22.138], [3.738, 8.95, 19.916], [8.74, 1.924, 22.137], [0.907, 7.168, 23.232], [7.625, 7.176, 21.842], [6.148, 0.176, 23.225], [4.857, 8.925, 23.589], [2.374, 8.813, 18.318], [0.909, 3.667, 23.232], [2.369, 0.168, 21.832], [4.897, 3.671, 21.637], [1.392, 0.14, 18.155], [8.232, 9.12, 16.225], [3.742, 5.432, 19.98], [6.15, 3.675, 23.224], [9.039, 3.675, 18.039], [6.295, 8.942, 19.682], [7.297, 5.425, 23.654], [3.751, 1.835, 19.889], [2.372, 3.671, 21.835], [10.112, 8.924, 23.609], [7.856, 9.058, 18.283], [6.548, 3.748, 18.053], [2.059, 1.917, 23.649], [6.546, 0.204, 17.82], [6.15, 7.175, 23.222], [2.564, 9.087, 16.167], [9.012, 8.969, 19.998], [5.177, 7.237, 19.484], [7.785, 5.394, 18.311], [6.533, 7.332, 17.589], [3.488, 1.92, 22.118], [7.3, 1.927, 23.66], [7.621, 0.177, 21.843], [5.159, 3.697, 19.502], [7.297, 8.927, 23.655], [3.488, 5.423, 22.117], [5.182, 0.182, 19.456], [2.369, 7.171, 21.83], [8.739, 8.926, 22.136], [8.99, 7.215, 18.104], [1.304, 3.653, 17.884], [3.769, 3.696, 18.048], [4.896, 0.174, 21.636], [10.117, 1.917, 23.606], [10.148, 0.164, 21.65], [10.38, 7.122, 19.529], [7.717, 2.006, 18.203], [0.564, 0.05, 12.122], [6.49, 7.737, 14.695], [1.222, 2.861, 14.925], [1.356, 7.562, 12.446], [1.225, 6.782, 14.88], [4.676, 7.767, 15.943], [7.8, 7.436, 15.737], [2.167, 5.56, 10.601], [6.805, 0.148, 15.336], [0.732, 6.768, 11.0], [0.984, 8.815, 19.776], [8.056, 5.496, 16.285], [8.273, 4.149, 14.245], [2.53, 3.364, 11.89], [4.646, 10.211, 15.218], [7.373, 2.265, 15.997], [2.44, 9.791, 12.566], [3.538, 6.037, 15.157]]}, "structure_after_r2SCAN": {"cell_angstrom": [10.5, 10.5, 29.0], "elements": "Si O O O O O Si O O O O O Si Si O Si O O O Si O O O Si O Si Si Si O O Si Si O Si Si Si O O O Si Si O Si O O Si O O O O O Si O Si O O O O Si O Si O Si O O O O O O O O O O O O O O O Hf Hf O O O O O Hf Hf Hf Hf O O O O O O O Hf O Hf Hf O Hf O Hf Hf O O O O O Hf O O O O O O Hf O O O Hf O O Hf Hf O Hf O O Hf O Hf Hf O Hf O O O O O O Hf Hf O O Ca O Ca Ca Ti O Ca Ti O O O Ca O O Ca O", "tags": "110111110011111110000100100001110110001000001000001010101010001011100111111222121221212111212211212222212221112112122112121111122212212211122211111111111111111111", "positions_angstrom": [[10.352, 1.556, 11.904], [0.103, 5.263, 14.983], [5.498, 1.942, 7.91], [4.602, 5.264, 12.666], [8.713, 1.456, 12.252], [3.492, 7.958, 9.93], [3.332, 6.342, 9.676], [2.654, 1.839, 15.802], [8.62, 5.064, 6.81], [3.021, 6.167, 8.116], [3.733, 1.584, 12.499], [7.982, 3.652, 11.044], [4.837, 8.601, 10.572], [7.439, 2.383, 11.897], [5.186, 7.701, 11.86], [6.962, 3.692, 14.561], [7.039, 5.928, 11.643], [2.45, 4.68, 5.907], [6.457, 4.384, 8.139], [3.416, 8.642, 6.371], [3.221, 0.674, 7.55], [8.271, 5.76, 9.344], [1.993, 8.897, 7.167], [6.089, 3.212, 7.087], [5.573, 4.487, 14.886], [8.752, 9.887, 7.432], [2.376, 6.126, 6.601], [6.188, 8.374, 7.922], [5.011, 3.895, 6.084], [3.841, 1.796, 10.024], [5.455, 6.116, 11.616], [4.672, 1.172, 11.305], [9.232, 0.253, 6.132], [8.308, 5.25, 10.884], [9.096, 5.68, 14.691], [0.744, 7.982, 7.693], [3.233, 3.182, 7.902], [9.786, 8.64, 7.604], [0.815, 7.626, 9.308], [7.53, 5.58, 7.926], [8.826, 3.444, 6.711], [0.48, 1.343, 7.75], [0.002, 1.269, 6.19], [3.533, 9.895, 5.34], [4.781, 5.731, 10.153], [3.462, 3.5, 6.303], [7.404, 2.807, 6.24], [4.726, 8.61, 7.304], [8.807, 0.345, 8.751], [3.287, 2.171, 5.396], [1.295, 7.522, 17.378], [3.953, 1.818, 8.451], [9.22, 7.245, 14.213], [2.821, 0.724, 5.943], [2.916, 4.026, 14.047], [9.991, 2.781, 5.783], [6.24, 1.556, 11.127], [9.069, 2.975, 8.253], [4.135, 5.03, 14.257], [6.768, 6.92, 7.504], [9.789, 1.638, 8.81], [0.836, 6.633, 6.763], [3.458, 0.436, 15.792], [7.237, 9.408, 7.258], [4.464, 10.051, 11.149], [10.388, 1.883, 10.272], [0.576, 2.785, 12.667], [3.229, 7.18, 5.69], [1.272, 0.677, 5.429], [9.747, 5.798, 11.415], [6.651, 2.676, 13.295], [6.062, 8.618, 9.518], [1.093, 5.852, 19.312], [9.058, 5.876, 19.578], [9.035, 2.448, 19.588], [10.152, 5.891, 23.197], [2.094, 5.897, 23.237], [7.662, 4.148, 21.429], [2.482, 2.437, 17.878], [0.946, 0.641, 22.817], [9.103, 0.773, 17.697], [10.189, 4.14, 21.24], [2.096, 9.39, 23.237], [6.294, 6.038, 19.294], [4.896, 5.903, 23.178], [10.451, 0.664, 19.161], [3.527, 9.395, 21.702], [10.417, 4.114, 19.107], [2.546, 5.833, 17.925], [3.939, 0.363, 17.403], [4.898, 2.402, 23.18], [3.804, 7.608, 17.618], [10.188, 7.642, 21.241], [4.937, 7.647, 21.22], [1.073, 2.449, 19.367], [6.303, 2.362, 19.323], [8.78, 5.898, 21.725], [3.764, 9.41, 19.523], [8.779, 2.398, 21.724], [0.947, 7.643, 22.819], [7.665, 7.65, 21.429], [6.187, 0.651, 22.812], [4.896, 9.4, 23.176], [2.4, 9.271, 17.919], [0.948, 4.142, 22.819], [2.408, 0.643, 21.419], [4.936, 4.146, 21.224], [1.436, 0.601, 17.769], [8.265, 9.593, 15.851], [3.773, 5.903, 19.554], [6.189, 4.149, 22.812], [9.074, 4.151, 17.633], [6.334, 9.406, 19.313], [7.336, 5.9, 23.241], [3.793, 2.284, 19.461], [2.411, 4.146, 21.422], [10.152, 9.399, 23.196], [7.878, 9.533, 17.896], [6.584, 4.204, 17.677], [2.098, 2.392, 23.236], [6.576, 0.669, 17.448], [6.189, 7.65, 22.809], [2.541, 9.538, 15.69], [9.058, 9.436, 19.582], [5.204, 7.714, 19.086], [7.807, 5.853, 17.919], [6.534, 7.838, 17.196], [3.528, 2.395, 21.705], [7.339, 2.402, 23.247], [7.661, 0.652, 21.43], [5.191, 4.166, 19.102], [7.336, 9.402, 23.242], [3.527, 5.898, 21.704], [5.216, 0.633, 19.065], [2.408, 7.645, 21.417], [8.779, 9.401, 21.723], [9.004, 7.676, 17.686], [1.333, 4.089, 17.42], [3.805, 4.162, 17.644], [4.935, 0.648, 21.223], [10.156, 2.392, 23.193], [10.187, 0.639, 21.238], [10.405, 7.58, 19.103], [7.751, 2.458, 17.847], [0.574, 0.186, 12.241], [6.491, 8.279, 14.328], [1.038, 3.256, 14.874], [1.366, 7.729, 12.389], [1.166, 7.256, 14.775], [4.69, 8.179, 15.569], [7.798, 7.923, 15.36], [2.192, 5.655, 10.624], [6.841, 0.566, 14.922], [0.742, 6.855, 11.004], [1.022, 9.257, 19.362], [7.995, 5.965, 15.888], [8.216, 4.546, 13.908], [2.587, 3.515, 11.924], [4.673, 10.595, 14.824], [7.467, 2.661, 15.703], [2.482, 10.02, 12.747], [3.538, 6.357, 14.982]]}, "run_times": ["melt and quench of 2 cells with the learned potential PET-MAD, 64 runs (162 atoms): 3,599 to 6,695 s each on 4 vCPUs (AMD EPYC, Intel Xeon).", "r²SCAN relaxation, 128 runs (162 atoms): 122 to 796 s each on 16 vCPUs (AMD EPYC, Intel Xeon).", "HSE06 single point, 4 runs (162 atoms): 448 to 781 s each on 16 vCPUs (AMD EPYC, Intel Xeon)."]}